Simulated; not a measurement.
{"case": "Bi in place of As or P at the interface of In₀.₅Ga₀.₅P on GaAs(001)", "method": "The results below are calculated by density functional theory, and not measured. Each follows the name of its functional. The learned potential PET-MAD relaxed 72 starting structures. From its lowest and displacements of the best, r²SCAN in our DFT code (PAW, 500 eV, Gaussian smearing of 0.1 eV) relaxed 18 to 0.02 eV/Å on a shifted 3×3 k-mesh, and gave the listed sites' values on 7×7. The cell keeps the clean superlattice's size. HSE06, also in our DFT code, ran on the whole cell at r²SCAN's structures. Its value is its difference from r²SCAN on 2×2, added to r²SCAN's. Taking that on 2×2 with another shift instead moves the energies and shifts that are given by up to 0.01 eV. Band edges are the bulk crystal's in the same functional, placed in the cell by the potential at its atoms. For the lower density, only each region's lowest site, and any undistorted rival of a distorted one, were relaxed again by r²SCAN in a wider cell, with spin where they had it and values on 4×4. The meshes leave a change of under about 0.03 eV between the densities unresolved. A site has spin only where a moment is given. Nothing has spin–orbit coupling.", "check_against_measurements": "Eight partition energies, of B, P and As between Si or Ge and SiGe and of Be and Zn at junctions on GaAs and InP, were compared with values worked out from measured concentrations, after scaling to the measured alloy where that differed. r²SCAN had the preferred side right in all eight and missed them by 0.05 eV (root mean square), and HSE06 by 0.07 eV, against 0.12 eV for guessing no preference. Arsenic was tested only against Ge, and the values on Si are means over two ordered alloys, of which that with 25% Ge gave P no preference. No measurement tested the segregation energies to the interface itself, the shifts, the offsets, any interstitial, any other dopant or host, or any other sort of junction.", "numerical_checks": "In 13 cases at such junctions, r²SCAN single points in VASP came within 0.02 eV of our DFT code's for one segregation energy each and any shift, and a finer k-mesh moved those by up to 0.02 eV. A longer search found no lower site for that energy. In eight more, with Li, Na, Cu, Br, Tl, Pb, Sc and Cd, r²SCAN in VASP came within 0.03 eV.", "limits": "This is one ordered interface at 0 K, with one dopant atom in each cell. It has no steps, dislocations, vacancies, clusters or second phases, which can dominate a real sample, and nothing tests whether so much of the dopant would dissolve.", "interface": "Calculated figures here are r²SCAN's, unless another method is named. The cell is a coherent (001) superlattice of 30 Å of GaAs and 27 Å of In₀.₅Ga₀.₅P, in the zinc-blende structure, at r²SCAN's lattice constant of GaAs (a = 5.667 Å). The In₀.₅Ga₀.₅P is compressed by 0.2% in the plane. The In₀.₅Ga₀.₅P is an ordered stand-in for the random alloy, in which every P has two In and two Ga neighbours. Its cations have the CuAu order, along an axis in the interface's plane. At both interfaces the GaAs ends in As, which bonds to In and Ga. The atoms and the period were relaxed in r²SCAN from the ideal lattice's sites. No intermixed or stepped interface was tried, and there are no dislocations.", "definitions": "The segregation energy is that of the cell with Bi on the lowest site found at the interface, less that with it on the lowest found in one side's interior, both in place of As or P. It is negative where the dopant prefers the interface, which reaches from about 3.8 Å under the boundary to 2.9 Å over it. The boundary is the height at which GaAs, below, meets In₀.₅Ga₀.₅P. The energies in sites count from that lowest site at the interface. Every cell is neutral and has one dopant, so in an interior too the dopants form a sheet. Its carriers can pass to the other side, 1 to 2 nm away, so that reference isn't a bulk crystal's at a set Fermi level. The shift is the rise that the dopant gives to the bands of In₀.₅Ga₀.₅P against those of GaAs, from the electrostatic potential at each side's deep atoms, followed along its slope to the boundary. Only one of the cell's two interfaces is doped. An offset is the edge of In₀.₅Ga₀.₅P less that of GaAs. Sites that replace different atoms are compared at the chemical potentials that the crystals GaAs, GaP and InP set. It wasn't tried in place of Ga or In or as an interstitial, where it may lie lower.", "dopant_density_in_1e14_per_cm2": 1.56, "segregation_energy_eV": {"from the interior of GaAs": {"r2SCAN": 0.0, "HSE06": 0.0}, "from the interior of In₀.₅Ga₀.₅P": {"r2SCAN": -0.14, "HSE06": -0.14}}, "band_offset_shift_eV": {"r2SCAN": 0.0, "HSE06": 0.0}, "lowest_site_at_the_interface": {"relaxed_in": "r2SCAN", "place": "the third atomic layer of GaAs", "sort": "in place of As", "height_over_the_boundary_A": -3.6, "neighbours": "4 Ga at 2.62 to 2.64 Å", "replaces_atom": 73}, "partition_energy_eV": {"inside In₀.₅Ga₀.₅P less inside GaAs": {"r2SCAN": 0.14, "HSE06": 0.14}}, "band_offsets_eV": {"r2SCAN": {"clean": {"valence": -0.23, "conduction": 0.2}, "doped": {"valence": -0.23, "conduction": 0.2}}, "HSE06": {"clean": {"valence": -0.27, "conduction": 0.16}, "doped": {"valence": -0.27, "conduction": 0.16}}}, "at_a_lower_density_in_r2SCAN": {"dopant_density_in_1e14_per_cm2": 0.78, "segregation_energy_eV": {"from the interior of GaAs": -0.01, "from the interior of In₀.₅Ga₀.₅P": -0.11}, "band_offset_shift_eV": 0.0, "neighbours_at_the_interface": "4 Ga at 2.63 to 2.65 Å"}, "sites": [{"relaxed_in": "r2SCAN", "place": "the interior of GaAs", "sort": "in place of As", "height_over_the_boundary_A": -14.9, "neighbours": "4 Ga at 2.63 Å", "replaces_atom": 41, "counts_as_the_interface": false, "energy_eV": {"r2SCAN": 0.0, "HSE06": 0.0}}, {"relaxed_in": "r2SCAN", "place": "the seventh atomic layer of GaAs", "sort": "in place of As", "height_over_the_boundary_A": -9.2, "neighbours": "4 Ga at 2.63 Å", "replaces_atom": 57, "counts_as_the_interface": false, "energy_eV": {"r2SCAN": 0.0}}, {"relaxed_in": "r2SCAN", "place": "the third atomic layer of GaAs", "sort": "in place of As", "height_over_the_boundary_A": -3.6, "neighbours": "4 Ga at 2.62 to 2.64 Å", "replaces_atom": 73, "counts_as_the_interface": true, "energy_eV": {"r2SCAN": 0.0, "HSE06": 0.0}, "band_offset_shift_eV": {"r2SCAN": 0.0, "HSE06": 0.0}}, {"relaxed_in": "r2SCAN", "place": "the first atomic layer of GaAs", "sort": "in place of As", "height_over_the_boundary_A": -0.8, "neighbours": "3 Ga at 2.62 to 2.63 Å and 1 In at 2.75 Å", "replaces_atom": 81, "counts_as_the_interface": true, "energy_eV": {"r2SCAN": 0.06, "HSE06": 0.05}, "band_offset_shift_eV": {"r2SCAN": 0.0, "HSE06": 0.0}}, {"relaxed_in": "r2SCAN", "place": "the second atomic layer of In₀.₅Ga₀.₅P", "sort": "in place of P", "height_over_the_boundary_A": 2.2, "neighbours": "2 Ga at 2.63 Å and 2 In at 2.76 Å", "replaces_atom": 89, "counts_as_the_interface": true, "energy_eV": {"r2SCAN": 0.11}, "band_offset_shift_eV": {"r2SCAN": 0.01}}, {"relaxed_in": "r2SCAN", "place": "the interior of In₀.₅Ga₀.₅P", "sort": "in place of P", "height_over_the_boundary_A": 13.5, "neighbours": "2 Ga at 2.63 Å and 2 In at 2.75 Å", "replaces_atom": 121, "counts_as_the_interface": false, "energy_eV": {"r2SCAN": 0.14, "HSE06": 0.14}}], "change_in_an_electrons_potential_energy": {"about": "In r²SCAN, with the dopant on that lowest site: the median over the other atoms in slices of 4 Å, against the deep atoms of GaAs.", "height_over_the_boundary_A": [-29, -26, -22, -18, -13, -10, -6, -2, 2, 6, 10, 14, 18, 22, 26], "eV": [0.0, 0.0, 0.0, 0.0, 0.0, -0.01, -0.01, -0.01, -0.01, 0.0, 0.0, 0.0, 0.0, 0.0, 0.0]}, "structures": {"about": "Cartesian positions in Å, both relaxed in r²SCAN. The doped one has the lowest site at the interface, and began from PET-MAD's relaxed structure. Atoms count from 1.", "cell": [[8.0147, 0.0, 0.0], [0.0, 8.0147, 0.0], [0.0, 0.0, 56.9266]], "boundary_z": 29.83, "clean": ["As 4.111 2.027 0.758", "As 0.104 6.034 0.758", "As 3.902 5.989 0.758", "As -0.105 1.981 0.758", "Ga 0.000 0.000 2.186", "Ga 4.007 4.008 2.186", "Ga 4.007 0.001 2.144", "Ga -0.001 4.008 2.144", "As 2.012 0.024 3.584", "As 6.020 4.031 3.584", "As 6.001 -0.023 3.584", "As 1.994 3.984 3.584", "Ga 2.003 2.004 5.021", "Ga 6.010 6.011 5.021", "Ga 2.003 6.011 4.979", "Ga 6.011 2.004 4.979", "As 4.016 2.007 6.417", "As 0.009 6.014 6.417", "As 3.998 6.009 6.417", "As -0.009 2.001 6.417", "Ga 0.000 0.000 7.835", "Ga 4.007 4.008 7.836", "Ga 4.007 0.000 7.831", "Ga -0.001 4.008 7.831", "As 2.004 0.003 9.249", "As 6.011 4.010 9.250", "As 6.010 -0.002 9.250", "As 2.002 4.005 9.250", "Ga 2.003 2.004 10.668", "Ga 6.010 6.011 10.668", "Ga 2.003 6.011 10.664", "Ga 6.011 2.004 10.664", "As 4.008 2.004 12.082", "As 0.001 6.011 12.082", "As 4.006 6.011 12.082", "As -0.001 2.004 12.082", "Ga 0.000 0.000 13.499", "Ga 4.007 4.007 13.499", "Ga 4.007 0.000 13.499", "Ga 0.000 4.007 13.499", "As 2.003 0.000 14.915", "As 6.010 4.007 14.915", "As 6.011 0.000 14.915", "As 2.004 4.007 14.915", "Ga 2.004 2.003 16.332", "Ga 6.011 6.011 16.332", "Ga 2.003 6.011 16.332", "Ga 6.011 2.004 16.332", "As 4.007 2.002 17.748", "As 0.000 6.009 17.748", "As 4.007 6.012 17.748", "As 0.000 2.004 17.748", "Ga 0.000 -0.001 19.162", "Ga 4.007 4.007 19.162", "Ga 4.007 0.000 19.167", "Ga 0.000 4.007 19.167", "As 2.001 -0.002 20.581", "As 6.008 4.006 20.581", "As 6.013 0.000 20.581", "As 2.006 4.008 20.581", "Ga 2.003 2.003 21.995", "Ga 6.011 6.011 21.995", "Ga 2.003 6.010 21.999", "Ga 6.010 2.003 22.000", "As 4.004 1.994 23.413", "As -0.003 6.001 23.413", "As 4.009 6.020 23.413", "As 0.002 2.012 23.414", "Ga -0.001 -0.001 24.809", "Ga 4.007 4.007 24.809", "Ga 4.006 0.000 24.851", "Ga -0.001 4.007 24.851", "As 1.979 -0.009 26.246", "As 5.987 3.998 26.246", "As 6.033 0.009 26.246", "As 2.026 4.016 26.246", "Ga 2.003 2.004 27.644", "Ga 6.010 6.011 27.644", "Ga 2.002 6.011 27.686", "Ga 6.010 2.003 27.686", "As 3.983 1.899 29.072", "As -0.024 5.906 29.072", "As 4.029 6.116 29.072", "As 0.022 2.108 29.071", "In -0.001 0.000 30.570", "In 4.006 4.007 30.571", "Ga 4.006 0.000 30.624", "Ga -0.001 4.007 30.624", "P 2.076 -0.110 32.015", "P 6.084 3.898 32.015", "P 5.936 0.110 32.015", "P 1.929 4.117 32.015", "In 2.003 2.004 33.413", "In 6.010 6.012 33.413", "Ga 2.002 6.011 33.458", "Ga 6.010 2.004 33.458", "P 4.082 1.916 34.856", "P 0.075 5.923 34.856", "P 3.931 6.100 34.856", "P -0.077 2.092 34.856", "In -0.001 0.000 36.274", "In 4.006 4.008 36.274", "Ga 4.006 0.000 36.279", "Ga -0.001 4.008 36.279", "P 2.088 -0.088 37.697", "P 6.095 3.919 37.697", "P 5.925 0.089 37.697", "P 1.918 4.096 37.697", "In 2.003 2.004 39.115", "In 6.010 6.011 39.115", "Ga 2.003 6.011 39.119", "Ga 6.010 2.004 39.119", "P 4.091 1.918 40.537", "P 0.084 5.926 40.537", "P 3.922 6.097 40.537", "P -0.086 2.090 40.537", "In -0.001 0.001 41.958", "In 4.007 4.008 41.958", "Ga 4.007 0.000 41.958", "Ga 0.000 4.008 41.958", "P 2.089 -0.085 43.378", "P 6.097 3.922 43.378", "P 5.924 0.086 43.378", "P 1.917 4.094 43.378", "In 2.003 2.004 44.798", "In 6.010 6.011 44.799", "Ga 2.003 6.012 44.799", "Ga 6.010 2.004 44.798", "P 4.093 1.919 46.219", "P 0.085 5.927 46.219", "P 3.921 6.096 46.219", "P -0.087 2.089 46.219", "In 0.000 0.001 47.642", "In 4.007 4.008 47.642", "Ga 4.007 0.000 47.637", "Ga 0.000 4.008 47.637", "P 2.092 -0.084 49.060", "P 6.099 3.923 49.060", "P 5.922 0.085 49.060", "P 1.915 4.093 49.060", "In 2.003 2.004 50.482", "In 6.010 6.011 50.482", "Ga 2.003 6.012 50.477", "Ga 6.010 2.004 50.477", "P 4.095 1.928 51.900", "P 0.088 5.936 51.900", "P 3.918 6.087 51.900", "P -0.089 2.080 51.900", "In -0.001 0.000 53.343", "In 4.007 4.008 53.343", "Ga 4.007 0.000 53.299", "Ga 0.000 4.008 53.299", "P 2.113 -0.073 54.741", "P 6.120 3.934 54.742", "P 5.901 0.074 54.741", "P 1.894 4.081 54.742", "In 2.003 2.004 56.186", "In 6.010 6.012 56.186", "Ga 2.003 6.011 56.133", "Ga 6.010 2.004 56.133"], "doped": ["As 4.124 2.033 0.748", "As 0.116 6.040 0.748", "As 3.913 5.993 0.748", "As -0.095 1.986 0.748", "Ga 0.011 0.006 2.172", "Ga 4.019 4.013 2.172", "Ga 4.018 0.006 2.129", "Ga 0.011 4.013 2.129", "As 2.024 0.029 3.565", "As 6.032 4.037 3.566", "As 6.012 -0.018 3.566", "As 2.005 3.989 3.566", "Ga 2.015 2.009 5.000", "Ga 6.022 6.017 5.000", "Ga 2.015 6.017 4.957", "Ga 6.022 2.009 4.957", "As 4.028 2.012 6.392", "As 0.021 6.020 6.392", "As 4.008 6.014 6.392", "As 0.002 2.006 6.392", "Ga 0.011 0.005 7.808", "Ga 4.018 4.013 7.806", "Ga 4.018 0.006 7.802", "Ga 0.012 4.013 7.801", "As 2.016 0.008 9.219", "As 6.023 4.016 9.215", "As 6.021 0.003 9.218", "As 2.014 4.010 9.218", "Ga 2.015 2.010 10.634", "Ga 6.022 6.015 10.631", "Ga 2.015 6.016 10.629", "Ga 6.022 2.011 10.626", "As 4.021 2.011 12.043", "As 0.011 6.015 12.043", "As 4.019 6.015 12.043", "As 0.009 2.011 12.043", "Ga 0.008 0.006 13.452", "Ga 4.019 4.013 13.459", "Ga 4.022 0.005 13.453", "Ga 0.010 4.013 13.459", "As 2.014 0.006 14.857", "As 6.022 4.013 14.876", "As 6.022 0.005 14.871", "As 2.015 4.013 14.871", "Ga 2.014 2.002 16.275", "Ga 6.022 6.018 16.288", "Ga 2.014 6.024 16.276", "Ga 6.022 2.007 16.287", "As 4.011 2.000 17.693", "As 0.017 6.022 17.695", "As 4.012 6.024 17.694", "As 0.017 2.003 17.695", "Ga 0.012 0.005 19.120", "Ga 4.000 4.011 19.089", "Ga 4.018 0.005 19.123", "Ga 0.028 4.012 19.096", "As 2.012 0.002 20.544", "As 6.017 4.008 20.464", "As 6.024 0.003 20.537", "As 2.018 4.011 20.535", "Ga 2.014 2.008 21.958", "Ga 6.020 5.973 21.903", "Ga 2.017 6.013 21.962", "Ga 6.020 2.045 21.909", "As 4.041 2.023 23.350", "As -0.019 5.975 23.344", "As 4.048 5.994 23.351", "As -0.014 2.048 23.347", "Ga -0.116 0.004 24.673", "Ga 4.031 4.008 24.800", "Ga 4.140 0.002 24.730", "Ga 0.011 4.013 24.842", "Bi 1.983 -0.012 26.247", "As 6.006 4.000 26.248", "As 6.048 0.010 26.243", "As 2.045 4.023 26.252", "Ga 2.015 2.130 27.770", "Ga 6.028 6.006 27.656", "Ga 2.021 5.889 27.822", "Ga 6.025 2.011 27.695", "As 4.025 1.930 29.134", "As -0.037 5.883 29.143", "As 4.077 6.098 29.139", "As 0.007 2.143 29.141", "In 0.014 0.006 30.605", "In 4.056 4.013 30.663", "Ga 4.024 0.008 30.668", "Ga -0.026 4.012 30.721", "P 2.090 -0.104 32.053", "P 6.096 3.905 32.133", "P 5.955 0.119 32.063", "P 1.943 4.123 32.062", "In 2.013 2.008 33.458", "In 6.023 6.038 33.485", "Ga 2.014 6.018 33.504", "Ga 6.021 1.995 33.533", "P 4.085 1.914 34.912", "P 0.093 5.934 34.911", "P 3.936 6.112 34.910", "P -0.058 2.091 34.913", "In 0.017 0.005 36.333", "In 4.017 4.014 36.317", "Ga 4.010 0.006 36.336", "Ga 0.014 4.013 36.326", "P 2.099 -0.083 37.756", "P 6.106 3.925 37.737", "P 5.936 0.094 37.742", "P 1.931 4.103 37.742", "In 2.015 2.014 39.160", "In 6.022 6.016 39.154", "Ga 2.015 6.014 39.166", "Ga 6.022 2.010 39.159", "P 4.105 1.925 40.577", "P 0.094 5.929 40.576", "P 3.935 6.102 40.577", "P -0.075 2.097 40.576", "In 0.011 0.006 41.990", "In 4.020 4.013 41.994", "Ga 4.020 0.006 41.992", "Ga 0.010 4.013 41.993", "P 2.101 -0.081 43.407", "P 6.109 3.926 43.411", "P 5.937 0.092 43.409", "P 1.929 4.099 43.408", "In 2.015 2.009 44.824", "In 6.023 6.017 44.825", "Ga 2.015 6.017 44.824", "Ga 6.023 2.008 44.826", "P 4.105 1.924 46.241", "P 0.098 5.932 46.241", "P 3.933 6.102 46.241", "P -0.074 2.094 46.242", "In 0.012 0.005 47.660", "In 4.019 4.013 47.659", "Ga 4.019 0.005 47.655", "Ga 0.012 4.013 47.655", "P 2.104 -0.079 49.074", "P 6.111 3.928 49.073", "P 5.934 0.090 49.074", "P 1.927 4.098 49.074", "In 2.015 2.009 50.492", "In 6.023 6.016 50.492", "Ga 2.016 6.017 50.487", "Ga 6.023 2.009 50.487", "P 4.107 1.934 51.906", "P 0.100 5.942 51.906", "P 3.931 6.092 51.906", "P -0.077 2.085 51.906", "In 0.011 0.006 53.345", "In 4.019 4.013 53.346", "Ga 4.018 0.006 53.299", "Ga 0.011 4.013 53.299", "P 2.125 -0.067 54.739", "P 6.132 3.940 54.739", "P 5.912 0.079 54.739", "P 1.905 4.086 54.739", "In 2.014 2.010 56.180", "In 6.022 6.017 56.180", "Ga 2.015 6.017 56.125", "Ga 6.022 2.009 56.125"]}, "run_times": ["r²SCAN relaxation in our DFT code, 19 runs (160 atoms): 186 to 691 s each on 16 vCPUs (AMD EPYC, Intel Xeon).", "search of the dopant's sites with the learned potential PET-MAD (160 atoms): 168 s on 16 vCPUs (AMD EPYC).", "r²SCAN single point in our DFT code, 12 runs (2 to 160 atoms): 5 to 95 s each on 16 vCPUs (AMD EPYC).", "r²SCAN single point in our DFT code, 7 runs (160 atoms): 375 to 498 s each on 32 vCPUs (AMD EPYC).", "HSE06 single point in our DFT code, 10 runs (160 atoms): 118 to 190 s each on 32 vCPUs (AMD EPYC).", "HSE06 single point in our DFT code, 2 runs (2 atoms): 9 s each on 16 vCPUs (AMD EPYC).", "r²SCAN relaxation in our DFT code, 4 runs (320 atoms): 185 to 365 s each on 32 vCPUs (AMD EPYC).", "r²SCAN single point in our DFT code, 4 runs (320 atoms): 544 to 650 s each on 60 vCPUs (AMD EPYC, Intel Xeon).", "r²SCAN band edges of a bulk crystal in our DFT code, 4 runs (2 to 8 atoms): 2 to 15 s each on 16 vCPUs (AMD EPYC).", "HSE06 band edges of a bulk crystal in our DFT code, 2 runs (2 to 8 atoms): 8 to 30 s each on 16 vCPUs (AMD EPYC)."]}